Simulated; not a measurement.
{"formula": "BaIn2Bi2", "space_group": "P6_3/mmc", "property": "Bader charges", "method": {"name": "r²SCAN+rVV10, with Bader's analysis of the density", "program": "our DFT code", "known_error": "In our tests on over 100 crystals, our DFT code's and VASP's mean charges of an element differed by 0.01 e in the median, and by about 0.3 e at most, in perchlorates, where our DFT code's match a calculation with all the electrons."}, "notes": ["A Bader charge is not an oxidation state: in a salt it's usually smaller, and in an alloy it also counts how the atoms share the space.", "Our own script averages the atoms' charges, and gives any maximum of the density on a bond between two like atoms of a non-metal or metalloid to those atoms.", "Electrons between the atoms, as in an electride, count as an atom's unless the density has a maximum there.", "The values leave out spin–orbit coupling.", "The remaining notes are on the crystal's structure and ground state.", "The ground state's two gaps alone don't show whether spin–orbit coupling has inverted the bands."], "caution": "The crystal's structure or ground state is in some doubt; see the notes after the results.", "structure": {"cell": {"a": 4.725, "c": 19.336}, "sites": [["Ba", "2a", 0, 0, 0], ["In", "4f", "1/3", "2/3", 0.1777], ["Bi", "4f", "1/3", "2/3", 0.6162]], "relaxed_in": "r²SCAN+rVV10", "starting_structure": "a calculated one, made by putting other elements into a structure from the Materials Project or the Crystallography Open Database and relaxing it with the learned potential PET-OMat"}, "values": {"mean_charges_e": {"Ba": 1.27, "In": 0.32, "Bi": -0.95}, "mean_basin_volumes_Å3": {"Ba": 30.2, "In": 31.9, "Bi": 46.4}}, "ground_state": {"method": "r²SCAN+rVV10", "program": "our DFT code", "energy_above_hull_meV_per_atom": 14, "magnetic_order": "none"}, "notes_on_the_results": {"notes": ["The remaining notes are on the crystal's structure and ground state.", "The crystal lies 14 meV per atom above another structure of this formula, one built by analogy with a form of BaIn₂P₂, in space group P2_1/m.", "The ground state's bands, in r²SCAN+rVV10, touch or overlap only slightly, and that functional can close a real gap."]}, "run_times": {"this_property": ["Our DFT code, r²SCAN+rVV10 single point with Bader charges (10 atoms, 128 k-points): 32 s on 4 vCPUs (Intel Xeon)."]}}